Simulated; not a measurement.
{"kind": "a ferroelectric domain wall's energy and its barrier to moving", "material": "HfO₂", "phase": "the polar orthorhombic phase (Pca2₁), with its long axis a, its polar and spacer layers of oxygen stacked along b, and its polar axis c. Its non-polar parent is taken as the cubic fluorite", "condition": "on its own relaxed lattice", "wall": "180° wall on (010), with the tetragonal pattern kept and the polar layers in register", "domains": "B is A under the operation (−a,b,−c) about a cation's site of the cubic fluorite. The tetragonal pattern is the oxygen columns' alternating shift along a.", "route": "As the wall moves, each oxygen stays within its own tetrahedron of cations.", "method": "Plane-wave PAW DFT at 0 K, with no applied field and no zero-point energy, in our DFT code, whose builds are named with the runs below. The main method is r²SCAN+rVV10, on whose forces the structures were relaxed. The periodic cell has 132 sites and two walls, and is 55 Å long. Its first two vectors are the single domain's, and its third was free. The two domains were joined at a plane and relaxed, from 1 start. The learned potential PET-MAD then relaxed 15 shaken or shifted copies of one wall, and DFT tried 2 of the other forms that it found. The step is a climbing elastic band of 9 images, on which one wall moves by 5.02 Å to its next like place, everywhere at once. PET-MAD relaxed 4 starting paths, and DFT 1 of them, with steps that the potential proposed. For those starts and steps, a rough term for long-range electric fields was added to the potential. All that was done again in r²SCAN and PBEsol, each from its own relaxed crystal. The values in LDA and HSE06 are single points on the main method's structures, stretched to each one's own lattice, which tend to agree better than separate relaxations would. At this wall the LDA can favour the form halfway through a step, where it usually has no point. So its barriers, which count from a band's ends, can lie far under its highest climbs, as they did by 21 to 69% in three alloys that are rich in Zr. Our DFT code's energies are on a 4×4×1 k-mesh through Γ, where the relaxations had it shifted, at a cutoff of 540 eV (510 in HSE06). Its search for lower electronic states was on for each of those points, which were closed shells, without spin. A real wall moves far more easily, by small nuclei and with the help of heat.", "numerical_checks": "In a few early wurtzites and PbTiO₃, VASP's wall energies and barriers on the same structures lay within 3% of these. In 19 walls a search three times as wide changed no energy by over 0.1%, and lowered no barrier by over 3.4 mJ/m² (7%). In short cells of 17 wurtzites and PbTiO₃ the RPA's wall energies lay 3 to 14% over r²SCAN's, and its barriers within 9%. In AgI, CuI and CuBr its energies were 25 to 290% higher, and its barriers up to 41%. In nine fluorites its energies lay within 3%, but for the Pbca wall's, which were about 10 mJ/m² (35 to 71%) lower, and its barriers were up to 54% higher. In longer cells GaN's values moved by under 1%, and the energy and barrier of PbTiO₃'s 90° wall by 1.5 and 11%.", "series": ["Domain walls in HfO₂, on its own relaxed lattice, changing the wall", "The 180° wall on (010), with the tetragonal pattern kept and the polar layers in register, moving so that each oxygen stays within its own tetrahedron of cations, in bulk HfO₂ that is strained across its polar axis, changing the biaxial strain", "The 180° wall on (010), with the tetragonal pattern kept and the polar layers in register, moving so that each oxygen stays within its own tetrahedron of cations, in bulk HfO₂ that is strained across its polar axis, changing the strain along a", "The 180° wall on (010), with the tetragonal pattern kept and the polar layers in register, moving so that each oxygen stays within its own tetrahedron of cations, in bulk HfO₂ that is strained across its polar axis, changing the strain along b", "The 180° wall on (010), with the tetragonal pattern kept and the polar layers in register, moving so that each oxygen stays within its own tetrahedron of cations, in crystals of the fluorite family on their own lattices, changing the crystal"], "lab_check": "No measured wall energy, barrier or binding energy was found for HfO₂ or ZrO₂, so these values are unchecked. Of the first twelve 180° walls calculated in Hf₀.₅Zr₀.₅O₂, the main method's lowest is the one that is locally Pbca, which is the one that has been imaged (PMC8814215). That is a weak test, since earlier calculations agree. A preprint's line scans find more La at two of HfO₂'s walls than in the domains (arXiv:2603.15041), and our mark, set beforehand, was that La paired with a vacancy binds by over 0.05 eV at more than half of the walls. It does so at four of the six that were calculated, one of them by only 0.07 eV, and the other two give no binding, since the vacancy hops. That too is weak, as it tests only a sign, and our rule for telling a hop was settled after those runs.", "wall_energy_mJ_per_m2": {"r²SCAN+rVV10": 420.1, "r²SCAN": 387.0, "PBEsol": 394.3, "LDA": 440.4, "HSE06": 372.8}, "barrier_to_one_step_mJ_per_m2": {"r²SCAN+rVV10": 80.1, "r²SCAN": 85.9, "PBEsol": 71.2, "LDA": 60.1, "HSE06": 73.2}, "agreement": "The methods agree on the sign of the wall's energy, and span 15% of the largest value. The methods agree on the sign of the barrier, and span 30% of the largest value.", "frame": "The wall lies in the xy plane, with the domain A above it and B below, and a step moves it upwards, so that B grows. From the non-polar parent, A's cations are shifted against its anions towards +x, and B's towards −x, and at a 90° wall both towards +z as well. A row is a line of atoms along x.", "in_r²SCAN+rVV10": {"single_domain": {"lattice_Å": {"a": 5.231, "b": 5.018, "c": 5.043}, "change_of_polarisation_as_the_wall_passes_by_Berry_phases_µC_per_cm2": 108.0}, "expansion_across_the_wall_pm": 9, "offset_of_A's_cation_lattice_from_B's_along_x_and_y_pm": [-1, 0], "rows_across_the_wall": {"columns": "element, height above the wall (Å), shift along x (Å) from the middle of its four cations in the cubic parent", "rows": ["O -7.5 0.559", "O -7.5 0.566", "O -5.0 0.007", "O -5.0 0.008", "O -2.5 0.428", "O -2.5 0.502", "O 0.0 -0.002", "O 0.0 0.000", "O 2.5 -0.429", "O 2.5 -0.503", "O 5.0 -0.007", "O 5.0 -0.008", "O 7.5 -0.559", "O 7.5 -0.566"]}, "bonds_and_charges": {"about": "An ion's neighbours are the counter-ions within 1.27 times the mean of its three shortest bonds.", "in_a_domain": {"O": {"least_and_most_Bader_charge": [-1.37, -1.36]}, "Hf": {"ions_by_number_of_neighbours": {"7": 4}, "shortest_mean_longest_bond_Å": [2.028, 2.143, 2.226], "least_and_most_Bader_charge": [2.73, 2.73]}}, "within_2.9_Å_of_the_wall": {"O": {"least_and_most_Bader_charge": [-1.39, -1.35]}, "Hf": {"ions_by_number_of_neighbours": {"7": 4}, "shortest_mean_longest_bond_Å": [2.02, 2.16, 2.388], "least_and_most_Bader_charge": [2.73, 2.74]}}, "the_same_at_the_top_of_the_step": {"Hf": {"ions_by_number_of_neighbours": {"7": 2, "8": 2}, "shortest_mean_longest_bond_Å": [2.02, 2.2, 2.473], "least_and_most_Bader_charge": [2.73, 2.74]}, "O": {"least_and_most_Bader_charge": [-1.38, -1.35]}}}, "step": {"wall's_area_in_the_cell_Å2": 26.4, "images'_energies_meV": [0, 20, 70, 118, 132, 130, 132, 115, 72, 19, 0], "share_of_the_step's_dipole_by_formal_charges": [0.0, 0.07, 0.16, 0.27, 0.4, 0.51, 0.62, 0.73, 0.83, 0.93, 1.0], "furthest_move": "O, by 1.18 Å", "order": "The cell's 2 moving rows go together.", "field_that_would_tilt_every_image_below_the_start_to_first_order_MV_per_cm": 4.8}}, "in_r²SCAN": {"lattice_Å": {"a": 5.246, "b": 5.03, "c": 5.059}, "change_of_polarisation_as_the_wall_passes_by_Berry_phases_µC_per_cm2": 104.2}, "in_PBEsol": {"lattice_Å": {"a": 5.228, "b": 5.018, "c": 5.042}, "change_of_polarisation_as_the_wall_passes_by_Berry_phases_µC_per_cm2": 108.7}, "band_edges": {"about": "On the k-mesh, with the potentials lined up in the middles of the domains.", "r²SCAN+rVV10": {"gap_of_a_single_domain_eV": 4.982, "gap_of_the_cell_with_walls_eV": 4.864, "shifts_of_its_valence_and_conduction_edges_eV": [0.14, 0.02]}, "HSE06": {"gap_of_a_single_domain_eV": 6.115, "gap_of_the_cell_with_walls_eV": 6.009, "shifts_of_its_valence_and_conduction_edges_eV": [0.13, 0.03]}}, "structure_in_r²SCAN+rVV10": {"about": "The atoms within 5.5 Å of the plane where the domains were joined, in Å.", "cell": [[5.043, 0.0, 0.0], [0.0, 5.231, 0.0], [-0.001, 0.002, 55.379]], "atoms": ["O 1.272 1.211 -5.240", "O 3.794 1.406 -5.241", "O 1.273 3.817 -4.866", "O 3.794 4.030 -4.867", "Hf -0.004 2.465 -3.881", "Hf 2.518 0.151 -3.881", "O 1.725 1.856 -2.824", "O 4.247 0.760 -2.824", "O 1.800 4.505 -2.233", "O 4.321 3.342 -2.233", "Hf 0.076 -0.090 -1.212", "Hf 2.598 2.706 -1.213", "O 1.259 1.149 0.005", "O 3.781 1.467 0.004", "O 1.261 3.682 0.004", "O 3.782 4.165 0.004", "Hf -0.077 2.706 1.220", "Hf 2.444 -0.091 1.220", "O 0.794 1.856 2.832", "O 3.315 0.759 2.832", "O 0.720 4.505 2.241", "O 3.242 3.341 2.241", "Hf 0.001 0.151 3.888", "Hf 2.523 2.464 3.888", "O 1.247 1.209 5.249", "O 3.769 1.406 5.248", "O 1.247 3.816 4.875", "O 3.768 4.030 4.875"]}, "run_times": ["r²SCAN+rVV10 relaxation of the unit cell in our DFT code, with starts or steps proposed by the learned potential PET-MAD, and its Berry phases (12 atoms): 73 s on 8 vCPUs (AMD EPYC).", "r²SCAN+rVV10 relaxations and elastic bands of a clean wall in our DFT code, with starts or steps proposed by the learned potential PET-MAD (132 atoms): 5,682 s on 16 vCPUs (AMD EPYC).", "r²SCAN+rVV10 single points in our DFT code, with a search for lower electronic states (132 atoms): 1,356 s on 16 vCPUs (AMD EPYC).", "LDA relaxation of the unit cell in our DFT code, with starts or steps proposed by the learned potential PET-MAD, and its Berry phases (12 atoms): 55 s on 8 vCPUs (AMD EPYC).", "LDA single points in our DFT code, with a search for lower electronic states (132 atoms): 295 s on 16 vCPUs (AMD EPYC).", "HSE06 relaxation of the unit cell in our DFT code, with starts or steps proposed by the learned potential PET-MAD (12 atoms): 63 s on 8 vCPUs (AMD EPYC).", "HSE06 single points in our DFT code, with a search for lower electronic states (132 atoms): 159 s on one H200.", "r²SCAN relaxation of the unit cell in our DFT code, with starts or steps proposed by the learned potential PET-MAD, and its Berry phases (12 atoms): 61 s on 8 vCPUs (AMD EPYC).", "r²SCAN relaxations and elastic bands of a clean wall in our DFT code, with starts or steps proposed by the learned potential PET-MAD (132 atoms): 4,639 s on 16 vCPUs (AMD EPYC).", "r²SCAN single points in our DFT code, with a search for lower electronic states (132 atoms): 1,098 s on 16 vCPUs (AMD EPYC).", "PBEsol relaxation of the unit cell in our DFT code, with starts or steps proposed by the learned potential PET-MAD, and its Berry phases (12 atoms): 63 s on 8 vCPUs (AMD EPYC).", "PBEsol relaxations and elastic bands of a clean wall in our DFT code, with starts or steps proposed by the learned potential PET-MAD (132 atoms): 3,928 s on 16 vCPUs (AMD EPYC).", "PBEsol single points in our DFT code, with a search for lower electronic states (132 atoms): 391 s on 16 vCPUs (AMD EPYC).", "r²SCAN+rVV10 relaxations and elastic bands of a clean wall in our DFT code, with starts or steps proposed by the learned potential PET-MAD and a rough term for long-range fields (60 atoms): 115 s on 16 vCPUs (AMD EPYC)."]}